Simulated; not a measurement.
{"title": "HF breaking the Si–O back bond of (*O)₃SiCl, with a second HF as the proton's relay, on α-cristobalite SiO₂(101) with 4.9 Cl per nm²", "sort": "cleavage of a back bond", "process": "chemical etching, by neutral molecules or atoms in a vacuum, with no ions, light or solvent", "equation": "(*O)₃SiCl + HF(g) + HF(g) → (*O)₂SiClF + *OH + HF(g)", "notation": "A star marks an atom that is bound to the rest of the solid, a dot a dangling bond, and (g) one molecule or atom in the gas.", "surface": "α-cristobalite SiO₂(101) with 4.9 Cl per nm².", "molecules": ["HF, hydrogen fluoride"], "series": [{"series": "A molecule breaks one of a surface atom's bonds (the etchant: HF; the surface: α-cristobalite SiO₂(101) with 4.9 Cl per nm²; the site: 1; the bond: to *O (a back bond); the atom's end groups: Cl; the atom's bonds to the solid: 3)", "what_changes": "the proton's relay", "here": "HF"}, {"series": "A molecule breaks one of a surface atom's bonds (the etchant: HF; the proton's relay: HF; the atom's end groups: Cl; the atom's bonds to the solid: 3; the kind of bond: one to the solid)", "what_changes": "the surface and its site, and where an atom has unlike bonds the one that breaks", "here": "α-cristobalite SiO₂(101) with 4.9 Cl per nm²; site 1; (*O)₃SiCl; bond to *O (a back bond)"}], "method": {"slab": "The slab was cut from the bulk crystal, with two sheets of tetrahedra. Its lowest layers are held at the bulk's places, and their cut bonds are capped with H. Its top was annealed with the learned potential PET-MAD-S 1.6, and r²SCAN+rVV10 then chose among several forms. For this record DFT relaxed all but the 40 held atoms of the slab's 104 (Si₃₂H₈O₅₆Cl₈), in a periodic cell of 12.86 by 12.86 Å at 99° (1.63 nm²) that is 22.5 Å high. The cell's sides and the held atoms' places were set beforehand, with our DFT code, another plane-wave PAW code.", "dft": "Plane-wave PAW DFT in VASP 6.6.1, with a cutoff of 500 eV, the Γ point alone, Gaussian smearing of 0.01 eV and a dipole correction. Each gas is one molecule in a box, at the same cutoff. The PAW datasets are VASP's Cl_h, F_GW_new, H_GW, O_GW_new and Si, whose projectors are applied in real space on slabs. Structures were converged on r²SCAN+rVV10's own forces, to 0.03 eV/Å unless a doubt says otherwise, by our optimiser, in which a learned potential only chooses the next point. Each energy is then a single point from a fresh start, with its total moment held at a whole number. Where a closed shell on a slab had orbitals that polarise easily, or a narrow gap, a start with opposed moments was tried too, and a triplet if that won, if the gap was narrow or, in r²SCAN+rVV10, if one atom had filled and empty levels close together. A molecule with a small gap was tried at other total moments. Other methods began from r²SCAN+rVV10's moments, and on a slab kept an open shell's total. The lowest state is given, and that search can miss a lower one. The values in HSE06-D3(BJ), rev-vdW-DF2 and RPBE are such single points on r²SCAN+rVV10's structures, and not those methods' own minima or saddles. RPBE has no dispersion term, so can put a state that dispersion binds, as it does a large adsorbed molecule, far too high. Short launches in RPBE start each run, seed its spins, and print the charges of r²SCAN+rVV10's orbitals, which they then hold still. Their energies and forces, of which VASP can warn, aren't used. HSE06's exact exchange is on VASP's coarser grid (PRECFOCK = Fast), which by an estimate puts about 1% of such cases off by 0.02 to 0.05 eV, or over 10% of a small value.", "search": "Paths were searched with the potential PET-MAD (PET-MAD-S 1.6, learned from r²SCAN without spin), with D3(BJ) added. From 3 choices of reacting atoms it relaxed 160 poses with the bonds half made, tried to climb from 11 of them to saddles, and drove the bonds from 16 other starts, and found 18 paths, repeats included. 5 of the lowest paths were then tried in DFT. The record gives one that runs downhill from the gas if there is one, and otherwise the lowest, preferring those without side reactions. Each saddle has a negative curvature in DFT, and was followed down on both sides. A lower path, or another reaction altogether, may exist. Any barrier between the gas and the path's start wasn't searched for in DFT. Beside those counts, a second search from 25 new starts, with another learned potential, offered DFT two further paths. The path that is given came from it. The lowest product was also sought by a second search, from new starts. Adsorbed forms were then sought again, by 234 relaxations on PET-MAD, this time also keeping those in which a proton passes to a base. DFT relaxed none of the new forms.", "clusters": "A value “on a cluster” is the slab's in HSE06-D3(BJ), plus the named method's less HSE06-D3(BJ)'s on H7ClF2O3Si2, which is cut from each structure around the reacting atoms, with H on its 5 cut bonds. A gas is its own cluster. Those runs are PySCF's, all-electron and scalar-relativistic (X2C), with density fitting and no counterpoise correction. The functionals are in x2c-TZVPPall with added diffuse functions, and the VV10 and rVV10 terms are evaluated on densities that were converged without them. CCSD(T) is on restricted Hartree–Fock orbitals in x2c-TZVPPall, with a frozen core, and without the empty natural orbitals that MP2 and HSE06 hardly fill. MP2 adds those orbitals and the step to x2c-QZVPPall with diffuse functions, without extrapolating. Whatever the cluster leaves out, such as most of a molecule's binding by dispersion, stays the hybrid's. As a test of the cut, the change from r²SCAN+rVV10 to HSE06-D3(BJ) in the barrier differs by 0.02 eV between cluster and slab, or 2% of that value. In six steps of deposition, ωB97M-V's values on a cluster lay a mean 0.07 eV (6%) from its values on the whole slab in our DFT code, mostly binding more, and 0.19 eV (25%) for one adsorption.", "zero_point_terms": "They are harmonic, from the vibrations of 10 atoms at and around the reacting bonds, with all the others held. DFT's are from central differences of 0.03 Å, which soften the turning of an X–H, so that a free H₂'s or HF's reads up to about 200i cm⁻¹. "}, "known_errors": ["Where 17 saddles from the same search were set against experiments, mostly for small molecules on silicon and metals, r²SCAN+rVV10's energy from the gas was off by 0.38 eV on average (70% of their mean size), and too low in 16. Against seven measured activation energies of eliminations from silanes, halodisilanes and germanes in the gas, r²SCAN+rVV10 with zero-point terms was off by 0.18 eV on average (8%), and missed our mark on the changes between like reactions (0.28 eV off, or about 100% of their mean size). On those molecules ωB97M-V (7%) and CCSD(T) (5%) met our marks. The highest step of one atom's removal didn't predict the measured activation energies of eight whole etches of Si and SiO₂, and missed our mark. Three of those, all by halogens or their atoms, had a stage for which no path to a stable product was found, and the other five were off by 0.8 eV on average (about 80%). These checks, and any counts of repeated searches, are from calculations in our DFT code, another code. The quickest 26 of 28 steps that were searched afresh in both codes had the same sort of outcome, though in one a search found only a part of the path. Their r²SCAN+rVV10 barriers and other energies differed by a mean 0.018 eV (under 2%), and by at most 0.05 eV but for two reaction energies (0.13 and 0.28 eV), whose searches probably found different products. The other 2 weren't compared.", "In a random 44 steps with a whole barrier, a harder search from another seed moved that by a mean 0.04 eV (3%), and lowered no highest saddle by over 0.05 eV, but in two it found only a barrier 0.3 or 0.5 eV (5 or 48%) higher. Of eight with a partial or stray path, it lowered one by 1.05 eV (75% of those barriers' mean). Of 11 with no barrier, it gave a saddle in one. ", "Energies are electronic ones, extrapolated to no smearing, with no zero-point, thermal or entropy terms and no spin–orbit coupling. They hold for this slab and coverage, and the slab's size wasn't varied for this case.", "A lower adsorbed form may still lie nearby. "], "reacting_bonds": {"mechanism_searched": "The reacting Si atom gains F, and the O atom from which it parts gains H. The proton goes by way of a second HF, which takes it and gives up one of its own.", "site_and_mechanism": "by a relay", "bonds_to_form": ["Si81–F105", "F107–H106", "O85–H108"], "bonds_to_break": ["F105–H106", "F107–H108", "Si81–O85"]}, "outcome": "Two saddles were found on the path. The step's largest rise is from the path's start to the products apart.", "values": [{"quantity": "barrier", "definition": "The energy of saddle 2 less that of the path's start. It's the path's largest rise from a minimum to a later saddle. Each method takes its own largest such value, among the sound states that it calculated, so in CCSD(T) on a cluster and ωB97M-V on a cluster it's from the path's start to saddle 1.", "eV": {"r²SCAN+rVV10": 0.98, "CCSD(T) on a cluster": 1.19, "HSE06-D3(BJ)": 1.02, "rev-vdW-DF2": 1.02, "RPBE": 1.25, "ωB97M-V on a cluster": 1.05}}, {"quantity": "saddle's energy from the gas", "definition": "The energy of saddle 2 less that of the reactants apart. It's negative where the saddle lies below the gas's level. Each method takes its own largest such value, among the sound states that it calculated, so in CCSD(T) on a cluster and ωB97M-V on a cluster it's from the reactants apart to saddle 1.", "eV": {"r²SCAN+rVV10": 0.3, "CCSD(T) on a cluster": 0.71, "HSE06-D3(BJ)": 0.5, "rev-vdW-DF2": 0.46, "RPBE": 1.25, "ωB97M-V on a cluster": 0.52}}, {"quantity": "reverse barrier", "definition": "The energy of saddle 1 less that of intermediate 1. It's the largest such rise on the way back from the path's end.", "eV": {"r²SCAN+rVV10": 0.1, "CCSD(T) on a cluster": 0.24, "HSE06-D3(BJ)": 0.13, "rev-vdW-DF2": 0.07, "RPBE": 0.1, "ωB97M-V on a cluster": 0.19}}, {"quantity": "largest rise", "definition": "Each method's own largest rise from one state to a later one, between the reactants and the products, among the states that it calculated. In r²SCAN+rVV10 it's from the path's start to the products apart. In r²SCAN+rVV10 its surface after the step lies 0.88 eV above the lowest product found, so a better way to the gas may need up to that much less.", "eV": {"r²SCAN+rVV10": 1.16, "CCSD(T) on a cluster": 1.19, "HSE06-D3(BJ)": 1.16, "rev-vdW-DF2": 1.18, "RPBE": 1.28, "ωB97M-V on a cluster": 1.14}}, {"quantity": "adsorption energy", "definition": "The energy of the path's start less that of the reactants apart. It's negative where the gas binds, before it reacts. Only places near the reacting sites were searched.", "eV": {"r²SCAN+rVV10": -0.68, "CCSD(T) on a cluster": -0.48, "HSE06-D3(BJ)": -0.52, "rev-vdW-DF2": -0.56, "RPBE": 0.0, "ωB97M-V on a cluster": -0.53}}, {"quantity": "reaction energy", "definition": "The energy of the products apart less that of the reactants apart. It's negative where the step releases energy. The surface after was relaxed from this path's end, and may not be in its lowest form.", "eV": {"r²SCAN+rVV10": 0.48, "CCSD(T) on a cluster": 0.66, "HSE06-D3(BJ)": 0.63, "rev-vdW-DF2": 0.62, "RPBE": 1.19, "ωB97M-V on a cluster": 0.61}}, {"quantity": "reaction energy to the lowest product found", "definition": "The same equation's energy, to the lowest product of a separate search over sites and conformers, which a learned potential proposed and DFT relaxed. No path to that product was calculated. This case's series take this value. Its route or site: by a relay. In it O57 is bonded to H108 and Si53; Si81 is bonded to F105, O78, O85 and Cl101; F105 is bonded to Si81; H108 is bonded to O57.", "eV": {"r²SCAN+rVV10": -0.4, "HSE06-D3(BJ)": -0.22, "rev-vdW-DF2": -0.29, "RPBE": 0.08}, "agreement": "The slab's 3 methods with dispersion agree on the sign, and span 0.18 eV, or 45% of r²SCAN+rVV10's value. RPBE, without dispersion, has the opposite sign to r²SCAN+rVV10."}, {"quantity": "reaction energy before anything leaves", "definition": "The energy of the path's end less that of the reactants apart.", "eV": {"r²SCAN+rVV10": 0.27, "CCSD(T) on a cluster": 0.51, "HSE06-D3(BJ)": 0.48, "rev-vdW-DF2": 0.47, "RPBE": 1.28, "ωB97M-V on a cluster": 0.43}}, {"quantity": "desorption energy of what leaves", "definition": "The energy of the products apart less that of the path's end. It includes the surface's relaxation afterwards, and no barrier to it was searched for. In r²SCAN+rVV10 its surface after the step lies 0.88 eV above the lowest product found, so a better way to the gas may need up to that much less.", "eV": {"r²SCAN+rVV10": 0.21, "CCSD(T) on a cluster": 0.15, "HSE06-D3(BJ)": 0.16, "rev-vdW-DF2": 0.16, "RPBE": -0.09, "ωB97M-V on a cluster": 0.17}}], "states": {"about": "All of these are r²SCAN+rVV10's, unless a key names another method. An atom's number is its place in the cell, and a bonded neighbour is any atom within about 1.3 times the sum of the covalent radii, which at a saddle can be a mere contact. Energies count from the surface before the step, with any arriving gas far away. An imaginary wavenumber is from DFT's curvature along a direction that the optimiser's model gave, so its size is roughly a lower limit. Stiff vibrations are the harmonic ones above 1300 cm⁻¹, of the atoms around the reacting bonds alone. A slab's gap and edges are those of the whole thin slab at its k-points, surface states and underside included, so they aren't the material's own. Where a molecule has no bound empty level, its LUMO is a state of its box. The dipole is the whole cell's, and is positive where its positive end is on top. Bader's charges are from VASP's smooth valence density, in basins that critic2 found, and in tests lay up to 0.23 e from those of our DFT code (about 6% of Si's, and 10% of H's). ", "in_order": [{"state": "the surface before the step", "is": "a minimum", "lengths_Å": {"Si81–O85": 1.61}, "bonded_neighbours_Å": {"Si81": "O85 1.61, O78 1.61, O57 1.62, Cl101 2.01", "O85": "Si61 1.61, Si81 1.61"}, "bader_charges_e": {"Si81": 3.18, "O85": -1.62}, "gap_eV": {"r²SCAN+rVV10": 6.8, "HSE06-D3(BJ)": 7.76}, "band_edges_from_the_vacuum_eV": {"r²SCAN+rVV10": {"highest_filled": -8.57, "lowest_empty": -1.77}, "HSE06-D3(BJ)": {"highest_filled": -9.27, "lowest_empty": -1.51}}, "dipole_e_Å": -0.62, "angles_deg": {"Si81–O85–Si61": 138}}, {"state": "the first arriving gas", "is": "a molecule of HF", "lengths_Å": {"F105–H106": 0.92}, "stiff_vibrations_per_cm": [4055], "bonded_neighbours_Å": {"F105": "H106 0.92", "H106": "F105 0.92"}, "bader_charges_e": {"F105": -0.77, "H106": 0.77}, "homo_lumo_gap_eV": {"r²SCAN+rVV10": 9.72, "HSE06-D3(BJ)": 10.73}}, {"state": "the second arriving gas", "is": "a molecule of HF", "lengths_Å": {"F107–H108": 0.92}, "stiff_vibrations_per_cm": [4055], "bonded_neighbours_Å": {"F107": "H108 0.92", "H108": "F107 0.92"}, "bader_charges_e": {"F107": -0.77, "H108": 0.77}, "homo_lumo_gap_eV": {"r²SCAN+rVV10": 9.72, "HSE06-D3(BJ)": 10.73}}, {"state": "the path's start", "is": "a minimum", "energy_eV": -0.68, "lengths_Å": {"Si81–F105": 3.26, "F107–H106": 1.7, "O85–H108": 1.75, "F105–H106": 0.94, "F107–H108": 0.94, "Si81–O85": 1.64}, "stiff_vibrations_per_cm": [3543, 3698], "bonded_neighbours_Å": {"Si81": "O78 1.60, O57 1.61, O85 1.64, Cl101 2.01", "O85": "Si61 1.63, Si81 1.64", "F105": "H106 0.94", "H106": "F105 0.94", "F107": "H108 0.94", "H108": "F107 0.94"}, "bader_charges_e": {"Si81": 3.18, "O85": -1.61, "F105": -0.86, "H106": 0.83, "F107": -0.78, "H108": 0.77, "sum over the atoms from the gas": -0.05}, "gap_eV": {"r²SCAN+rVV10": 6.72, "HSE06-D3(BJ)": 7.7}, "dipole_e_Å": -0.73}, {"state": "saddle 1", "is": "a saddle", "energy_eV": 0.25, "lengths_Å": {"Si81–F105": 1.88, "F107–H106": 1.1, "O85–H108": 1.15, "F105–H106": 1.2, "F107–H108": 1.22, "Si81–O85": 1.75}, "angles_deg": {"H106–F105–Si81": 112, "O85–Si81–F105": 83, "F105–H106–F107": 156, "H108–F107–H106": 84, "F107–H108–O85": 162, "Si81–O85–H108": 110}, "imaginary_wavenumber_per_cm": 568, "stiff_vibrations_per_cm": [1395, 1718, 2085], "bonded_neighbours_Å": {"Si81": "O78 1.62, O57 1.68, O85 1.75, F105 1.88, Cl101 2.05", "O85": "H108 1.15, Si61 1.67, Si81 1.75", "F105": "H106 1.20, Si81 1.88", "H106": "F107 1.10, F105 1.20", "F107": "H106 1.10, H108 1.22", "H108": "O85 1.15, F107 1.22"}, "bader_charges_e": {"Si81": 3.19, "O85": -1.56, "F105": -0.81, "H106": 0.75, "F107": -0.75, "H108": 0.7}, "gap_eV": {"r²SCAN+rVV10": 6.27, "HSE06-D3(BJ)": 7.27}, "dipole_e_Å": -0.7}, {"state": "intermediate 1", "is": "a minimum", "energy_eV": 0.14, "lengths_Å": {"Si81–F105": 1.71, "F107–H106": 0.96, "O85–H108": 1.01, "F105–H106": 1.56, "F107–H108": 1.55, "Si81–O85": 1.84}, "stiff_vibrations_per_cm": [1472, 2903, 3370], "bonded_neighbours_Å": {"Si81": "O78 1.63, O57 1.69, O85 1.84, F105 1.71, Cl101 2.07", "O85": "H108 1.01, Si61 1.69, Si81 1.84", "F105": "Si81 1.71", "H106": "F107 0.96", "F107": "H106 0.96", "H108": "O85 1.01"}, "bader_charges_e": {"Si81": 3.2, "O85": -1.54, "F105": -0.84, "H106": 0.8, "F107": -0.8, "H108": 0.71}, "gap_eV": {"r²SCAN+rVV10": 6.07, "HSE06-D3(BJ)": 7.06}, "dipole_e_Å": -0.68}, {"state": "saddle 2", "is": "a saddle", "energy_eV": 0.3, "lengths_Å": {"Si81–F105": 1.61, "F107–H106": 0.93, "O85–H108": 0.98, "F105–H106": 1.83, "F107–H108": 1.78, "Si81–O85": 2.4}, "angles_deg": {"H106–F105–Si81": 154, "O85–Si81–F105": 69, "F105–H106–F107": 134, "H108–F107–H106": 88, "F107–H108–O85": 167, "Si81–O85–H108": 107}, "stiff_vibrations_per_cm": [3524, 3860], "bonded_neighbours_Å": {"Si81": "F105 1.61, O78 1.61, O57 1.62, Cl101 2.04", "O85": "H108 0.98, Si61 1.62", "F105": "Si81 1.61", "H106": "F107 0.93", "F107": "H106 0.93", "H108": "O85 0.98"}, "bader_charges_e": {"Si81": 3.18, "O85": -1.49, "F105": -0.85, "H106": 0.8, "F107": -0.79, "H108": 0.69}, "gap_eV": {"r²SCAN+rVV10": 6.34, "HSE06-D3(BJ)": 7.26}, "dipole_e_Å": -0.55}, {"state": "the path's end", "is": "a minimum", "energy_eV": 0.27, "lengths_Å": {"Si81–F105": 1.59, "F107–H106": 0.93, "O85–H108": 0.97, "F105–H106": 1.84, "F107–H108": 1.87, "Si81–O85": 2.86}, "stiff_vibrations_per_cm": [3632, 3904], "bonded_neighbours_Å": {"Si81": "F105 1.59, O78 1.61, O57 1.61, Cl101 2.02", "O85": "H108 0.97, Si61 1.60", "F105": "Si81 1.59", "H106": "F107 0.93", "F107": "H106 0.93", "H108": "O85 0.97"}, "bader_charges_e": {"Si81": 3.18, "O85": -1.51, "F105": -0.85, "H106": 0.81, "F107": -0.81, "H108": 0.72}, "gap_eV": {"r²SCAN+rVV10": 6.56, "HSE06-D3(BJ)": 7.48}, "dipole_e_Å": -0.56}, {"state": "the surface after the step", "is": "a minimum", "lengths_Å": {"Si81–F105": 1.59, "O85–H108": 0.96, "Si81–O85": 3.2}, "stiff_vibrations_per_cm": [3799], "bonded_neighbours_Å": {"Si81": "F105 1.59, O57 1.60, O78 1.60, Cl101 2.00", "O85": "H108 0.96, Si61 1.61", "F105": "Si81 1.59", "H108": "O85 0.96"}, "bader_charges_e": {"Si81": 3.19, "O85": -1.48, "F105": -0.84, "H108": 0.69}, "gap_eV": {"r²SCAN+rVV10": 6.68, "HSE06-D3(BJ)": 7.62}, "band_edges_from_the_vacuum_eV": {"r²SCAN+rVV10": {"highest_filled": -8.39, "lowest_empty": -1.71}, "HSE06-D3(BJ)": {"highest_filled": -9.08, "lowest_empty": -1.45}}, "dipole_e_Å": -0.56}, {"state": "the leaving gas", "is": "a molecule of HF", "lengths_Å": {"F107–H106": 0.92}, "stiff_vibrations_per_cm": [4061], "bonded_neighbours_Å": {"H106": "F107 0.92", "F107": "H106 0.92"}, "bader_charges_e": {"H106": 0.78, "F107": -0.78}, "homo_lumo_gap_eV": {"r²SCAN+rVV10": 9.72, "HSE06-D3(BJ)": 10.73}}]}, "structures": {"about": "Positions in Å of the reacting groups and the atoms that hold them, with the vacuum along +z. The minima and saddles are r²SCAN+rVV10's. The slab is periodic in its plane, so two bonded atoms may be printed a cell apart.", "the path's start": "O57 5.44 11.10 11.76; Si61 7.53 13.98 11.77; O78 4.01 13.18 12.33; Si81 5.26 12.30 12.82; O85 6.62 13.20 12.88; Cl101 4.98 11.58 14.68; F105 4.77 14.97 14.62; H106 5.56 14.81 15.10; F107 7.10 14.14 15.33; H108 7.06 13.68 14.51", "saddle 1": "O57 5.60 11.37 11.73; Si61 7.62 14.00 11.72; O78 4.00 13.16 12.35; Si81 5.25 12.38 13.02; O85 6.79 13.21 12.94; Cl101 5.13 10.92 14.45; F105 4.96 13.58 14.44; H106 5.97 13.84 15.02; F107 7.06 13.97 15.13; H108 7.10 13.59 13.97", "saddle 2": "O57 5.68 11.28 11.91; Si61 7.73 14.04 11.66; O78 3.97 13.11 12.45; Si81 4.95 12.03 13.14; O85 6.97 13.29 12.88; Cl101 4.05 10.48 14.12; F105 5.39 12.74 14.53; H106 6.52 13.70 15.60; F107 7.36 14.10 15.46; H108 7.24 13.60 13.76", "the path's end": "O57 5.62 11.23 11.92; Si61 7.91 14.02 11.62; O78 3.85 13.01 12.46; Si81 4.85 11.95 13.13; O85 7.49 13.01 12.79; Cl101 4.06 10.50 14.30; F105 5.54 12.81 14.28; H106 6.61 13.83 15.36; F107 7.51 14.08 15.39; H108 7.71 13.30 13.69"}, "run_times": ["search for the lowest product with the learned potential PET-MAD and D3(BJ), 2 runs (106 to 108 atoms): 235 to 386 s each on 16 vCPUs (AMD EPYC).", "search for the step's paths with the learned potential PET-MAD and D3(BJ) (108 atoms): 2,088 s on 16 vCPUs (AMD EPYC).", "starts for a second search with the learned potential PET-MAD and D3(BJ) (108 atoms): 177 s on 8 vCPUs (Intel Xeon).", "searches for saddles and their ends with a learned potential, and not DFT (108 atoms): 25 s on one shared H100.", "single points on a second search's paths with the learned potential PET-MAD and D3(BJ) (108 atoms): 133 s on 4 vCPUs (AMD EPYC).", "first guesses at the step's saddles with the learned potential PET-MAD and D3(BJ) (106 atoms): 298 s on 16 vCPUs (AMD EPYC).", "relaxations with a learned potential, and not DFT (106 atoms): 38 s on one shared H100.", "checks of the proposed structures with the learned potential PET-MAD and D3(BJ) (106 atoms): 17 s on 8 vCPUs (AMD EPYC).", "search for adsorbed complexes with the learned potential PET-MAD and D3(BJ), 2 runs (108 atoms): 385 to 390 s each on 16 vCPUs (AMD EPYC, Intel Xeon).", "single points of a molecule or a capped cluster in HSE06-D3(BJ), ωB97M-V, r²SCAN+rVV10, in a triple-zeta basis, in PySCF, 9 runs (2 to 15 atoms): 6 to 106 s each on 8 vCPUs (AMD EPYC, Intel Xeon).", "CCSD(T) of a molecule or a capped cluster in a triple-zeta basis, with MP2 in a quadruple-zeta one, in PySCF, 3 runs (2 to 11 atoms): 6 to 129 s each on 8 vCPUs (AMD EPYC, Intel Xeon).", "CCSD(T) of a molecule or a capped cluster in a triple-zeta basis, with MP2 in a quadruple-zeta one, in PySCF, 6 runs (13 to 15 atoms): 185 to 433 s each on 16 vCPUs (AMD EPYC, Intel Xeon)."]}